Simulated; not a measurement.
{"formula": "Gd3MnAlS7", "space_group": "P6_3", "property": "electric field gradients and quadrupole couplings", "method": {"name": "r²SCAN", "program": "dft", "known_error": "In our tests on 74 crystals, none a known magnet or with a U, 83 quadrupole couplings lay typically 10% from the measured ones, but small ones can be far off, and in four salts with nearly degenerate d orbitals Fe's Mössbauer splittings were mostly 1.6 to 3 times too large."}, "notes": ["The gradients are for atoms at rest. Vzz is the tensor's principal value of largest size. A coupling is the size of eQVzz/h, for the isotope's tabulated quadrupole moment Q (Stone, IAEA, INDC(NDS)-0833, 2021). A site's number counts its element's sites in the structure's order.", "Spin–orbit coupling is left out, which can move the gradients at and beside Gd. In our tests it moved some heavy elements' by next to nothing, and Bi's in Bi₂Se₃ by over half.", "The gradient at Gd is less sure than the known error says: in our tests on three metals, Gd's was 0.4 to 1.6 times the measured one.", "The gradients are those of the magnetic state, whose order, uneven filling of the orbitals or slight distortion can give a site a gradient or an asymmetry that the structure's symmetry forbids. Where it makes a site's atoms differ, the largest is given. An NQR line leaves out the hyperfine field of that order, which would split it.", "The remaining notes are on the crystal's structure and ground state.", "r²SCAN can choose the wrong magnetic order, or give one to a crystal that really has none."], "caution": "The crystal's structure or ground state is in some doubt; see the notes after the results.", "values": {"sites": {"Gd": {"Vzz_1e21_V_per_m2": -11.2, "asymmetry": 0.32, "isotope": "155Gd", "quadrupole_coupling_size_MHz": 343, "highest_NQR_line_MHz": 174}, "Mn": {"Vzz_1e21_V_per_m2": -0.22, "asymmetry": 0.02, "isotope": "55Mn", "quadrupole_coupling_size_MHz": 1.74, "highest_NQR_line_MHz": 0.522}, "Al": {"Vzz_1e21_V_per_m2": -0.25, "asymmetry": 0.01, "Vzz_axis": "along c (towards a neighbouring S)", "isotope": "27Al", "quadrupole_coupling_size_MHz": 0.897, "highest_NQR_line_MHz": 0.269}, "S1": {"Vzz_1e21_V_per_m2": 4.41, "asymmetry": 0.0, "isotope": "33S", "quadrupole_coupling_size_MHz": 7.4, "highest_NQR_line_MHz": 3.7}, "S2": {"Vzz_1e21_V_per_m2": 1.82, "asymmetry": 0.67, "isotope": "33S", "quadrupole_coupling_size_MHz": 3.06, "highest_NQR_line_MHz": 1.64}, "S3": {"Vzz_1e21_V_per_m2": 2.69, "asymmetry": 0.13, "isotope": "33S", "quadrupole_coupling_size_MHz": 4.51, "highest_NQR_line_MHz": 2.26}}}, "structure": {"cell": {"a": 9.764, "c": 6.155}, "sites": [["Gd", "6c", 0.1512, 0.3791, 0], ["Mn", "2a", 0, 0, 0.3169], ["Al", "2b", "1/3", "2/3", 0.423], ["S", "2b", "1/3", "2/3", 0.7856], ["S", "6c", 0.1016, 0.2407, 0.582], ["S", "6c", 0.0941, 0.5732, 0.27]], "relaxed_in": "r²SCAN", "starting_structure": "a calculated one from the Materials Project"}, "ground_state": {"method": "r²SCAN", "program": "dft", "energy_above_hull_meV_per_atom": 2, "magnetic_order": "antiferromagnetic"}, "notes_on_the_results": {"notes": ["By Löwdin's projections, Al's p orbital along the axis of Vzz holds 0.57 electrons, and the two across it 0.54 each on average. These counts move charge from anions to cations, so they compare only between sites with like neighbours, and to about 0.03 electron. In our tests an imbalance of under 0.2 electron followed the gradient poorly.", "The remaining notes are on the crystal's structure and ground state.", "Without a U, the gap in r²SCAN of a compound with moments on an open d shell can be several times too narrow."]}, "run_times": {"this_property": ["r²SCAN single point with electric field gradients (48 atoms, 48 k-points, spin-polarised): 6.6 min on 16 vCPUs (AMD EPYC).", "r²SCAN single point (48 atoms, 48 k-points, spin-polarised): 13 min on 16 vCPUs (AMD EPYC).", "Together these used 5.2 vCPU-hours."]}}